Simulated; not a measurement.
{"formula": "NdMnO4", "space_group": "I4_1/amd", "property": "magnetic ground state among collinear orders", "method": {"name": "r²SCAN+U (U = 1.7 eV on Mn)", "program": "our DFT code", "known_error": "On oxides and halides with a U in our tests, it told rightly whether a magnet has a net moment or is an antiferromagnet in 158 of 184, missed measured ordered moments by 0.3 μB on average, and gave an order to 10 of 11 that really have none. Its competing phases and elements may have used any of our builds. Put on one zero, their energies agreed within 0.13 meV per atom in nine of ten, but about one magnetic run in fifty ended in another state."}, "notes": ["The moments are spins alone, and a site's is that within a sphere whose radius is about 0.4 of its atom's shortest bond.", "Nd is calculated as trivalent, with its 4f electrons held in the core, so their moment and levels are left out. Its PAW file is pslibrary's, regenerated with an added f projector that was set by agreement with VASP.", "In our tests on oxides, the gap in r²SCAN with a U missed measured ones by 0.5 eV on average, and was about as often too wide as too narrow."], "caution": "Some of these results are doubtful; see the notes after them.", "structure": {"origin_choice": 2, "cell": {"a": 7.326, "c": 6.381}, "sites": [["Nd", "4a", 0, 0.75, 0.125], ["Mn", "4b", 0, 0.25, 0.375], ["O", "16h", 0, 0.0727, 0.2057]], "relaxed_in": "r²SCAN+U (U = 1.7 eV on Mn)", "starting_structure": "a calculated one, made by putting other elements into a structure from the Materials Project or the Crystallography Open Database and relaxing it with the learned potential PET-OMat"}, "values": {"magnetic_order_without_4f_moments": "antiferromagnetic", "kind_of_order_is_decided_in_this_method": true, "net_moment_without_4f_moments_μB_per_formula_unit": 0.0, "site_moments_without_4f_moments_μB": {"Mn": [1.53, -1.53]}, "list_of_orders": [{"order": "the ground state's order (spins opposed in all of the Mn–Mn pairs at 4.00 Å and none at 6.08 Å)", "energy_meV_per_magnetic_atom": -5.2}, {"order": "spins opposed in 3/4 of the Mn–Mn pairs at 4.00 Å and half at 6.08 Å", "energy_meV_per_magnetic_atom": -4.2}, {"order": "spins opposed in half of the Mn–Mn pairs at 4.00 Å and all at 6.08 Å", "energy_meV_per_magnetic_atom": -3.2}, {"order": "spins opposed in half of the Mn–Mn pairs at 4.00 Å and half at 6.08 Å", "energy_meV_per_magnetic_atom": -2.6}, {"order": "parallel spins", "energy_meV_per_magnetic_atom": 0}]}, "ground_state": {"method": "r²SCAN+U", "program": "our DFT code", "energy_above_hull_meV_per_atom": 59}, "notes_on_the_results": {"notes": ["By their coarse meshes of k-points, the list's energies can be several meV off.", "Spins are opposed in all of the Mn–Mn pairs at 4.00 Å. The spins form alternating (110) layers, 2.6 Å apart.", "This is the lowest state found from seven collinear starts. The list's distances and energies, per Mn, are from rougher runs with fewer k-points, on the structure relaxed from parallel spins. With the full k-points, and relaxed only where that promised a gain, this state lies 5.2 meV per Mn below parallel spins. Relaxing this order promised next to no gain, so its structure is the one to which the parallel start relaxed. The list leaves out further states, from −2.3 up.", "The electrons with a U may settle in several states, and this is the lowest that a search found in this cell."]}}